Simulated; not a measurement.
{"formula": "Pd2Au2In", "space_group": "C2/m", "property": "Mössbauer parameters", "of": {"nucleus": "197Au"}, "method": {"name": "r²SCAN", "program": "dft", "known_error": "Those of linear gold(I) were 11 to 38% too small, and those of square-planar gold(III) up to 1.9 mm/s off, most of all where the measured one is near zero."}, "notes": ["Spin–orbit coupling is left out, which can move the gradients at and beside Au and In. In our tests it moved some heavy elements' by next to nothing, and Bi's in Bi₂Se₃ by over half."], "structure": {"cell": {"a": 9.053, "b": 4.075, "c": 9.14, "beta": 89.91}, "sites": [["Pd", "4i", 0.049, 0, 0.3492], ["Pd", "4i", 0.1487, 0, 0.0516], ["Au", "4i", 0.3515, 0, 0.4518], ["Au", "4i", 0.4477, 0, 0.1471], ["In", "4i", 0.2539, 0, 0.7574]], "relaxed_in": "r²SCAN", "starting_structure": "a calculated one from the Alexandria database"}, "values": {"sites": {"Au1": {"isomer_shift_mm_per_s": null, "quadrupole_splitting_mm_per_s": 0.78, "Vzz_1e21_V_per_m2": 6.67, "asymmetry": 0.78, "Vzz_axis": "along c"}, "Au2": {"isomer_shift_mm_per_s": null, "quadrupole_splitting_mm_per_s": 0.52, "Vzz_1e21_V_per_m2": 4.62, "asymmetry": 0.58, "Vzz_axis": "at 44° to its shortest bond (to In)"}}}, "ground_state": {"method": "r²SCAN", "program": "dft", "energy_above_hull_meV_per_atom": 60, "magnetic_order": "none"}, "notes_on_the_results": {"notes": ["The parameters are for atoms at rest. Velocities are for the γ ray of 77.3 keV. The splitting has the sign of eQVzz, for the ground level's tabulated quadrupole moment Q of +547 mb (Stone, IAEA, INDC(NDS)-0833, 2021). A site's number counts its element's sites in the structure's order.", "At Au1 the isomer shift comes out as +0.55 mm/s.", "At Au2 the isomer shift comes out as +0.74 mm/s.", "By Löwdin's projections in the DFT code, Au1's d orbitals hold 9.71 electrons, and dxy + dx²−y² − (dxz + dyz)/2 − dz² is +0.02, with z along the axis of Vzz; Au2's d orbitals hold 9.70 electrons, and dxy + dx²−y² − (dxz + dyz)/2 − dz² is +0.03, with z along the axis of Vzz. These counts move charge from anions to cations, so they compare only between sites with like neighbours, and to about 0.03 electron. A positive imbalance makes Vzz more positive, but uneven p orbitals, which aren't counted, often outweigh it.", "The isomer shift is against a source in Pt, from the density at the nucleus by a straight line that is fitted to the measured shifts of 12 sites. It misses those by nearly a fifth of their range, so the shift isn't given as a value."]}, "run_times": {"this_property": ["r²SCAN single point with electric field gradients (10 atoms, 2,430 k-points): 56 s on 16 vCPUs (Intel Xeon).", "r²SCAN single point with electric field gradients on a coarser k-mesh as a check (10 atoms, 1,176 k-points): 36 s on 16 vCPUs (Intel Xeon).", "r²SCAN single point (10 atoms, 576 k-points): 29 s on 16 vCPUs (Intel Xeon).", "Together these used 32 vCPU-minutes."]}}